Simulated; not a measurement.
{"what": "Modifying a surface, as before an etch: added HCl, on hydroxylated monoclinic HfO₂(-111), with 2.3 terminal OH and 2.3 bridging OH per nm²", "coverage": "6 HCl molecules in the cell, which is 4.6 per nm², or 2 for each (1×1) cell of the unreconstructed face", "series": "The coverage changes, through 1, 2, 4, 6 and 8 in the cell.", "method": "Plane-wave PAW DFT in our DFT code, with a smooth cutoff centred on 570 eV, a Γ-centred 2×2 mesh, a dipole correction, and Gaussian smearing of 0.02 eV, extrapolated to zero. Slabs and gases were relaxed in r²SCAN+rVV10. RPBE, rev-vdW-DF2 and HSE06 are single points on the r²SCAN+rVV10 structures and lattice, and of those only rev-vdW-DF2 has dispersion. The cell keeps the untreated lattice, so a modified layer can be strained. Energies have no zero-point, thermal or spin–orbit terms, and none is a barrier. Each slab's energy had a search for lower electronic states, spin-polarised ones included (a lighter one in HSE06). Each gas is the lowest of a few shapes, in each functional's own lowest spin, which needn't be the measured ground state.", "starting_surface": "Hf₃₆H₁₂O₇₈, over 131.0 Å². The slab was cut from the bulk crystal, with 3 trilayers, of which the lowest is held. Water was split on it, at places that were sought with the learned potential PET-MAD and ranked in r²SCAN+rVV10. Its back has the same ending, which is held too. A terminal OH can lean over to bridge two Hf at almost no change of energy, so an adsorbate can move it. On the like face of ZrO₂ every OH is bridging.", "search": "Basin hopping with short anneals, on the learned potentials PET-MAD-XS and PET-MAD-S (1.6), which have no spin, tried 14,184 structures, with the added atoms on the surface, in its bonds and beneath it. The lowest structures on like materials and with other added elements were also tried here, first on a learned potential. The structure shown was missed by this coverage's own search, and made from the lowest on a material with other elements of the same groups. The surface's own atoms could move, but none was added or lost. A structure didn't count if a molecule had come off (but for a hydride that hydrogen bonds hold), if two like added atoms had bonded, if one lay among the held atoms, or if it stood over 6 Å above the starting top. DFT calculated 17 of them and relaxed 15, with PET-MAD-S choosing the optimiser's steps. The lowest in this cell needn't be the real surface's form, nor one that it can reach.", "known_errors": "This surface's values haven't been checked against measurements. On elemental metals, r²SCAN+rVV10 overbound 14 measured adatoms by a mean 12% of their bonds (0.41 eV), and RPBE erred by 5%. Against nine measured enthalpies of reactions among main-group gases, the bare electronic energies were off by a mean 2% (0.16 eV) in r²SCAN+rVV10, 8% in RPBE, 5% in rev-vdW-DF2 and 2% in HSE06. Against four of tungsten's fluorides, which also lack spin–orbit coupling, r²SCAN+rVV10 overbound by a mean 7% (0.9 eV). Removal energies haven't been checked against measurements, and aren't etch rates. They can jump by several eV between coverages, with how well the hole heals. Of about 1,600 whose remaining atoms another calculation also reached, a fifth were over 10% lower with the rest in its lowest known form. RPBE's removal energies can be far below the others'. In one test each on Si, TiN and HfO₂, relaxing the slabs in RPBE at its own volume raised them by 1, 5 and 19% (up to 0.65 eV), which closed under a fifth of that difference. A second search, twice as hard and from another seed, ended over 0.05 eV a cell above or below the first in 3 of 78 plain overlayers, and in 33 of 76 rebuilt layers. Those 33 differed by a median 3% of the mean reaction energy (0.04 eV), and four by over 10%. On the same structures and one k-point, VASP differed from our DFT code by a mean 0.7% in both 173 reaction energies (0.01 eV) and 100 removal energies (0.03 eV).", "lowest_structure_in_r²SCAN+rVV10": "The added atoms lie on the surface, and break none of its back bonds. Still whole: 0 of the 6 HCl. Formed, and still on the surface: 3 H₂O (3 bonded to an atom of the surface).", "reaction_energies_eV (negative is downhill)": [{"reaction": "HCl(g) → HCl(surface, split or whole)", "mean_from_the_starting_surface": {"r²SCAN+rVV10": -1.66, "RPBE": -0.79, "rev-vdW-DF2": -1.41, "HSE06": -1.33}, "methods_on_its_sign": "they agree", "mean_from_4_to_6_in_the_cell": {"r²SCAN+rVV10": -1.37, "RPBE": -0.35, "rev-vdW-DF2": -1.09, "HSE06": -1.0}}], "taking_off_an_atom": {"about": "The energy to take one atom of the surface into the gas, alone or with ligands from within 5 Å. PET-MAD-S ranked up to 12 unlike atoms that have enough within that reach, mostly with only their own and the nearest others, and DFT relaxed what the easiest of those left behind. That had no further search, so each value is an upper bound on its reaction's energy in this cell. A lone atom was taken from a modified site. Bonds and moves are net changes, since a like atom can drop into the hole. Only these products were tried.", "from_this_surface": [{"leaves_as": "HfCl₄(g)", "its_unpaired_electrons_in_r²SCAN+rVV10": 0, "energy_eV": {"r²SCAN+rVV10": 8.24, "RPBE": 3.61, "rev-vdW-DF2": 7.1, "HSE06": 6.35}, "methods_on_the_sign": "they agree", "bonds_cut": {"Hf–Cl": 4, "Hf–O": 7}, "net_bonds_gained_by_the_rest": {"Hf–O": -1}, "its_ligands": "It had none of its 4 ligands, and took 4 from other atoms.", "atoms_tried": 1, "largest_move_of_the_rest_Å": 1.63, "with_the_rest_in_its_lowest_known_form": {"about": "Another calculation reached a lower structure of the remaining atoms, by taking HfCl₄ off the surface with added HCl (6 in the cell), in another structure of that surface. Getting there from this one may take several hops, which weren't calculated.", "energy_eV": {"r²SCAN+rVV10": 6.87, "RPBE": 2.49, "rev-vdW-DF2": 5.72, "HSE06": 5.22}}}, {"leaves_as": "H₂O(g)", "its_unpaired_electrons_in_r²SCAN+rVV10": 0, "energy_eV": {"r²SCAN+rVV10": 1.46, "RPBE": 0.55, "rev-vdW-DF2": 1.2, "HSE06": 1.14}, "methods_on_the_sign": "they agree", "bonds_cut": {"O–H": 1, "Hf–O": 2}, "net_bonds_gained_by_the_rest": {"Hf–Cl": 1}, "its_ligands": "It had 1 of its 2 ligands, and took 1 from other atoms.", "atoms_tried": 8, "largest_move_of_the_rest_Å": 2.53}]}, "the_modified_layer": {"about": "All in r²SCAN+rVV10, as means over each group. For the surface's own atoms, two numbers are the values before and after the modification. Bonds are judged by distance. A back bond joins two of the starting surface's atoms, other than H and terminal groups, and counts as broken once it's 25% longer or another atom has gone into it. ICOHP (more negative for a stronger covalent bond, and not a bond energy) and the bond order ICOBI come from our DFT code's own, still provisional projection, and compare only between bonds of the same elements. Bader's charges are left out where their basins are in doubt. Löwdin's depend on the projection, and show only trends.", "added_atoms": [{"atoms": "6 Cl, bonded to 1 Hf", "height_over_those_Å": 2.48, "Bader_charge_e": -0.7, "Löwdin_charge_e": -0.41, "Cl–Hf": {"length_Å": 2.508, "ICOHP_eV": -4.18, "ICOBI": 0.66}}, {"atoms": "6 H, bonded to 1 O", "height_over_those_Å": 0.66, "Bader_charge_e": 0.63, "Löwdin_charge_e": 0.41, "H–O": {"length_Å": 0.978, "ICOHP_eV": -8.89, "ICOBI": 0.72}}], "lowest_and_highest_added_atom_over_the_starting_top_Å": [-0.78, 0.37], "mean_distance_to_the_nearest_like_added_atom_Å": {"Cl": 3.55, "H": 3.04}, "the_surface's_atoms": [{"atoms": "6 Hf, bonded to 1 Cl of the added atoms", "rise_Å": 0.05, "Bader_charge_e": [2.72, 2.7], "change_of_Löwdin_charge_e": -0.08, "back_bonds_an_atom": {"before": 6.0, "kept": 6.0}, "kept_back_bonds": {"to": "O", "length_Å": [2.144, 2.141], "ICOHP_eV": [-4.5, -4.42], "ICOBI": [0.544, 0.519]}}, {"atoms": "6 O, bonded to 1 H of the added atoms", "rise_Å": 0.25, "Bader_charge_e": [-1.32, -1.29], "change_of_Löwdin_charge_e": 0.09, "back_bonds_an_atom": {"before": 1.5, "kept": 1.5}, "kept_back_bonds": {"to": "Hf", "length_Å": [2.169, 2.256], "ICOHP_eV": [-4.49, -3.26], "ICOBI": [0.572, 0.365]}}], "broken_back_bonds_in_the_cell": 0}, "levels_eV": {"about": "The edges are the highest filled and lowest empty levels on the mesh, from the vacuum over the top face. The whole slab's are often states of its untreated back, so the upper half's take only levels with a third or more of their weight above about the starting slab's middle, and can jump by 1 eV or more as a level crosses that share. They are a thin slab's, which may be surface states, and aren't the bulk's ionisation energy or electron affinity.", "edges": {"r²SCAN+rVV10": {"before": {"whole_slab": [-7.01, -2.14], "upper_half": [-7.01, -2.14]}, "after": {"whole_slab": [-7.67, -3.21], "upper_half": [-7.67, -3.21]}}, "HSE06": {"before": {"whole_slab": [-7.74, -1.76], "upper_half": [-7.74, -1.76]}, "after": {"whole_slab": [-8.28, -2.81], "upper_half": [-8.28, -2.81]}}}, "rise_of_the_vacuum_level_over_the_held_atoms'_potential": {"r²SCAN+rVV10": 1.01, "RPBE": 1.02, "rev-vdW-DF2": 0.93, "HSE06": 1.06}}, "other_structures": {"others_that_r²SCAN+rVV10_relaxed_to_within_0.01_to_0.2_eV_a_cell": 4, "some_with_other_sites_or_bonds (which needn't be the next lowest)": [{"r²SCAN+rVV10_energy_above_this_one_eV_a_cell": 0.3, "added_atoms": "6 H bonded to 1 O; 5 Cl bonded to 1 Hf; 1 Cl bonded to 2 Hf. Broken bonds of the surface's own: 1."}]}, "structure": {"about": "Relaxed in r²SCAN+rVV10, in Cartesian Å, and without its 81 deepest atoms.", "cell": [[11.87, 0.0, 0.0], [-4.945, 11.033, 0.0], [0.0, 0.0, 31.0]], "added": ["Cl 4.63 7.39 13.66", "Cl -1.64 3.72 13.66", "Cl 3.97 0.04 13.66", "H 4.96 9.63 13.44", "H -1.31 5.95 13.44", "H 4.30 2.27 13.44", "Cl -3.82 9.00 13.23", "Cl 7.39 1.64 13.23", "Cl 1.78 5.32 13.23", "H 9.63 1.47 12.51", "H -1.58 8.83 12.51", "H 4.02 5.15 12.51"], "others": ["H 5.66 2.97 13.37", "H 6.33 10.32 13.37", "H 0.06 6.64 13.37", "O 4.73 3.08 13.10", "O 5.39 10.44 13.10", "O -0.87 6.76 13.10", "H 1.50 10.30 12.85", "H 7.10 6.63 12.85", "H 0.84 2.95 12.85", "O 0.51 2.62 12.01", "O 6.77 6.30 12.01", "O 1.17 9.98 12.01", "O 9.67 1.54 11.54", "O -1.54 8.90 11.54", "O 4.06 5.22 11.54", "O 3.88 9.03 11.40", "O -2.39 5.36 11.40", "O 3.22 1.68 11.40", "Hf -1.26 3.56 11.19", "Hf 5.01 7.24 11.19", "Hf -0.60 10.92 11.19", "O 6.49 3.75 10.89", "O 0.23 0.07 10.89", "O 0.89 7.42 10.89", "Hf 4.48 3.17 10.83", "Hf 5.14 10.52 10.83", "Hf -1.13 6.84 10.83", "O 6.27 8.74 10.75", "O 0.00 5.06 10.75", "O 5.61 1.39 10.75", "Hf 7.55 1.95 10.74", "Hf -3.66 9.31 10.74", "Hf 1.95 5.63 10.74", "Hf 7.69 5.33 10.44", "Hf 2.09 9.01 10.44", "Hf 1.43 1.65 10.44", "O 2.47 3.73 10.07", "O 8.08 0.05 10.07", "O -3.13 7.41 10.07", "O 8.84 3.43 9.95", "O -2.37 10.79 9.95", "O 3.23 7.11 9.95", "O 5.94 6.19 9.62", "O 0.34 9.87 9.62", "O -0.33 2.52 9.62"]}, "beyond_DFT": {"method": "The RPA is exact exchange and the random-phase approximation's correlation on PBEsol's orbitals, in our DFT code, as single points without spin on the r²SCAN+rVV10 structures, and rSE adds renormalised single excitations. The slabs have one shifted k-point, or 2×2 where that needed a large correction, and 10 Å or more of vacuum, and the response a cutoff of 200 eV, with our DFT code's own corrections for the mesh and that cutoff. A 2×2 mesh moved three such energies by at most 2%, and six with large corrections by 1 to 22% (about 0.02 eV at most). 400 eV moved three on Si(100) by about 1%. These values haven't been checked against measurements.", "k_mesh": "1×1", "reaction": "HCl(g) → HCl(surface, split or whole)", "mean_from_the_starting_surface_eV": {"RPA": -1.45, "RPA+rSE": -1.48}, "doubts": ["rSE may overbind on a metal with an empty d shell: against 13 measured adsorptions on TiO₂ it did so by a mean 29% (0.23 eV), where the plain RPA erred by 8%."]}, "run_times": ["r²SCAN+rVV10 relaxation of the starting surface in our DFT code, with other functionals' single points (126 atoms): 916 s on 16 vCPUs (AMD EPYC).", "r²SCAN+rVV10 relaxations of a gas in our DFT code, with other functionals' single points, 3 runs (2 to 5 atoms): 191 to 800 s each on 8 vCPUs (AMD EPYC).", "relaxations with the treatment undone, on the learned potential PET-MAD-S (1.6): 48 s on 16 vCPUs (AMD EPYC 9755).", "HSE06 single points in our DFT code, from r²SCAN+rVV10's states, 2 runs (126 to 138 atoms): 82 to 197 s each on one H100.", "basin hopping on the learned potentials PET-MAD-XS and PET-MAD-S (1.6), 2 runs (138 atoms): 3,655 to 4,035 s each on 16 vCPUs (AMD EPYC, Intel Xeon).", "r²SCAN+rVV10 relaxations of a coverage's candidates in our DFT code, with other functionals' single points, 2 runs (138 atoms): 2,418 to 5,617 s each on 16 vCPUs (AMD EPYC 9755, Intel Xeon).", "relaxations with a learned potential, and not DFT, 2 runs (138 atoms): 1 to 2 s each on one shared H100.", "r²SCAN+rVV10 relaxations of the surfaces that products leave behind, in our DFT code, with other functionals' single points, 2 runs (133 to 135 atoms): 2,311 to 4,487 s each on 16 vCPUs (AMD EPYC 9755).", "the RPA on PBEsol's orbitals, in our DFT code, 2 runs (2 to 138 atoms): 12 to 78 s each on one H100.", "the RPA on PBEsol's orbitals, in our DFT code (126 atoms): 64 s on one H200."]}